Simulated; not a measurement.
{"material": "amorphous SiO₂/largely crystalline HfO₂ with an oxide layer of 75% Ac and 25% Lu", "family": "dipole layers between amorphous silica and largely crystalline hafnia", "design": {"dopant": "Ac", "codopant": "Lu", "share": 25}, "added_cations_1e14_per_cm2": {"Ac": 5.44, "Lu": 1.81}, "method": "Learned potentials made this structure. NEP89 quenched the two films, and PET-MAD relaxed them, and then, with every mass set to 25 u, melted the middle of the stack at 5000 K, held it at 3200 K for 4.5 ps, cooled it to 1400 K in 9 ps and then to 100 K, and relaxed it. r²SCAN at 500 eV (PAW, Γ point, dipole correction) then relaxed it for up to 12 steps, towards 0.12 eV/Å. Atoms tagged 0 stayed where the potentials put them, and those tagged 2 moved as one body. The undoped stacks' and crystalline oxides' values were calculated beforehand in the DFT code, with the same PAW files. A threshold shift is the vacuum step of a blank, which is the same stack with a layer of HfO₂, less this stack's.", "check_against_measurements": "This method missed its check: for six elements, differences between mean shifts were 0.32 V off, where 0.25 was allowed and predicting no change gives 0.44. That supports a large change's direction, and not its size. The other quantities are unchecked. No measured shift was compared for Ac. No measured shift was compared for Lu.", "limits": "There is no silicon channel, gate metal or fixed charge, and the layer was put at the interface by hand. The potentials have no explicit long-range electrostatics. PET-MAD's energies favour large dipoles more than r²SCAN's do, so it probably exaggerates differences between layers. The slab's free faces can set its gap. The melt's height is fixed by an assumed volume for each oxide, which the added thickness mostly repeats.", "note": "This is one small glass. Its step scatters from glass to glass by 0.6 to 1.2 V, depending on the layer, so only the mean of many is a prediction. A state's shares are as the DFT code divides it among the atoms, and another division would give other shares.", "zero_of_the_shifts": "The blank only adds HfO₂ to HfO₂, which should shift nothing, yet its vacuum step lies 0.26 ± 0.05 V from that of the stack with no layer, for an unknown cause. So the zero of these shifts is unsure by about that much, and those from the blank were mostly more negative than the measured ones.", "threshold_shift_of_all_cells_V": {"mean": -0.499, "standard_error": 0.071, "cells": 128, "mean_from_the_stack_with_no_layer": -0.234}, "r2SCAN": {"vacuum_step_hafnia_less_silica_eV": -1.809, "slab_gap_eV": 3.774, "highest_filled_state_shares": {"O": 0.94, "Si": 0.03, "Hf": 0.01, "Lu": 0.01, "Ac": 0.01}, "lowest_empty_state_shares": {"O": 0.39, "Si": 0.0, "Hf": 0.61, "Lu": 0.0, "Ac": 0.0}, "threshold_shift_V": 0.129, "largest_force_left_eV_per_angstrom": 0.03, "dopants": {"Ac": {"effective_coordination_number": 6.27, "oxygen_bond_angstrom": 2.597, "share_of_its_oxygens_on_Si": 0.55, "share_of_its_oxygens_on_Hf": 0.48}, "Lu": {"effective_coordination_number": 4.74, "oxygen_bond_angstrom": 2.192, "share_of_its_oxygens_on_Si": 0.73, "share_of_its_oxygens_on_Hf": 0.55}}, "Si_O_Si_bridges": 37, "oxygens_on_one_Si": 23, "O_O_bonds": 0}, "structure_from_the_learned_potentials": {"cell_angstrom": [10.5, 10.5, 30.0], "elements": "O O Si O O Si O Si Si O O O Si O O O O O O O O O O Si O O O O O Si Si O Si Si O O O O Si O O O O Si Si O Si Si Si O O Si Si O Si O O O Si O O O Si O Si O O Si O O O Si O O Hf O O O Hf O Hf O O O O O O Hf O O Hf O O O O O Hf O Hf O Hf O Hf O Hf Hf O Hf Hf Hf O Hf O O Hf O O Hf O Hf O Hf O O O O O O O O Hf Hf O Hf O O O O Hf O Hf O O O O Lu Ac Lu O O O O O O O O O Ac Ac O Ac O Ac Ac", "tags": "10111001000001111011110001100110010111100010001010000010110100100001101012122121121112211211112112221122221222212121212211221221111211122221121211111111111111111111", "positions_angstrom": [[6.994, 7.117, 11.536], [4.267, 9.809, 8.999], [2.47, 1.05, 12.152], [2.531, 4.179, 14.162], [3.819, 1.215, 13.005], [1.011, 0.326, 6.951], [6.202, 9.382, 7.078], [7.372, 0.083, 12.258], [4.406, 6.244, 7.42], [1.91, 1.123, 5.85], [3.037, 5.492, 7.811], [6.726, 3.792, 5.39], [10.164, 8.204, 6.839], [1.135, 6.458, 10.129], [0.054, 3.453, 14.343], [1.494, 2.309, 12.459], [8.652, 3.808, 11.492], [7.624, 4.59, 7.809], [2.498, 8.741, 10.42], [8.162, 0.395, 13.625], [1.485, 10.308, 12.685], [2.674, 0.858, 10.547], [8.337, 10.475, 8.069], [10.288, 6.881, 9.38], [7.386, 8.302, 9.117], [1.917, 4.032, 9.585], [8.237, 9.559, 11.273], [5.408, 3.419, 7.672], [9.9, 5.67, 8.374], [1.925, 8.989, 13.556], [10.368, 7.494, 14.97], [10.489, 1.35, 7.657], [3.357, 1.663, 6.377], [1.896, 5.176, 10.768], [8.288, 2.269, 6.737], [0.92, 4.779, 12.063], [3.363, 5.581, 11.286], [9.662, 8.783, 15.66], [7.902, 8.112, 10.654], [9.252, 4.658, 5.887], [2.946, 2.609, 7.658], [0.332, 9.541, 6.226], [0.68, 7.92, 13.592], [2.288, 4.052, 7.986], [7.985, 3.82, 6.418], [8.599, 2.178, 9.373], [7.78, 2.785, 10.646], [4.647, 9.438, 7.458], [2.717, 10.052, 9.569], [0.233, 6.815, 6.204], [1.908, 10.267, 8.176], [6.268, 4.406, 8.662], [8.918, 1.454, 7.975], [4.84, 5.424, 6.054], [3.118, 1.56, 16.715], [10.433, 8.205, 8.453], [2.757, 7.685, 20.569], [6.49, 3.706, 10.086], [7.622, 9.087, 7.732], [9.253, 7.146, 10.606], [4.16, 0.255, 6.604], [5.475, 5.844, 8.629], [1.247, 3.701, 13.268], [4.175, 7.852, 7.21], [10.364, 5.351, 6.842], [8.543, 8.26, 6.679], [1.026, 4.237, 6.985], [4.129, 8.35, 19.785], [5.597, 5.661, 18.797], [4.233, 2.712, 5.46], [7.138, 1.523, 11.465], [5.255, 3.833, 6.076], [7.81, 7.473, 20.04], [6.606, 0.748, 24.549], [6.89, 2.704, 20.546], [6.609, 4.248, 24.559], [1.354, 0.746, 24.55], [0.771, 9.592, 18.508], [2.65, 9.489, 24.181], [8.525, 9.954, 19.319], [6.586, 5.966, 20.492], [9.376, 2.496, 22.79], [6.269, 0.616, 17.198], [7.942, 4.502, 20.338], [5.925, 2.674, 18.743], [9.047, 7.748, 24.602], [6.654, 5.995, 22.598], [4.192, 4.125, 18.869], [3.484, 2.222, 18.216], [6.65, 9.498, 22.592], [5.124, 6.594, 16.963], [5.998, 0.778, 20.633], [2.821, 4.759, 20.031], [0.216, 5.822, 18.725], [6.655, 2.505, 22.596], [0.268, 0.536, 20.791], [9.658, 4.114, 19.221], [1.402, 5.992, 22.598], [2.652, 2.492, 24.183], [6.606, 7.749, 24.551], [7.053, 9.322, 20.451], [5.438, 4.148, 20.919], [7.902, 9.495, 24.176], [4.122, 9.491, 22.79], [10.488, 0.746, 23.076], [7.903, 2.494, 24.18], [3.792, 7.637, 18.341], [7.903, 5.995, 24.183], [2.651, 5.99, 24.185], [10.488, 7.745, 23.077], [3.796, 7.742, 24.608], [7.605, 5.111, 15.598], [3.8, 4.24, 24.61], [7.166, 3.026, 15.528], [5.237, 7.742, 23.08], [8.476, 2.199, 19.339], [4.125, 5.993, 22.797], [7.531, 2.175, 17.227], [1.354, 7.742, 24.553], [10.491, 4.246, 23.08], [3.446, 9.91, 19.878], [1.459, 9.38, 20.5], [9.047, 0.743, 24.601], [9.374, 9.496, 22.784], [0.223, 7.805, 20.871], [3.795, 0.737, 24.603], [1.405, 2.502, 22.596], [0.408, 2.723, 18.581], [8.687, 4.26, 17.306], [7.069, 5.016, 13.656], [1.388, 6.008, 20.494], [5.242, 4.245, 23.084], [5.303, 7.74, 20.914], [4.956, 0.647, 18.677], [9.326, 6.262, 14.598], [4.127, 2.495, 22.796], [1.401, 9.493, 22.594], [9.05, 4.243, 24.603], [5.236, 0.743, 23.078], [4.303, 8.018, 15.847], [10.092, 0.885, 18.894], [1.358, 4.245, 24.558], [5.625, 9.196, 19.053], [9.375, 5.995, 22.794], [3.393, 8.477, 13.164], [8.569, 5.633, 12.412], [4.916, 3.565, 13.964], [2.443, 8.585, 16.883], [4.23, 2.01, 15.639], [5.979, 9.796, 12.539], [3.472, 5.041, 17.268], [1.629, 1.849, 16.24], [5.562, 5.099, 15.733], [2.028, 9.636, 15.053], [0.946, 7.0, 16.132], [3.543, 0.014, 17.147], [0.109, 4.469, 20.967], [9.207, 7.879, 17.989], [1.242, 4.365, 16.436], [7.184, 6.833, 16.748], [10.196, 0.767, 14.784], [9.194, 1.076, 16.97], [4.881, 10.076, 14.635], [4.444, 7.686, 11.188]]}, "structure_after_r2SCAN": {"cell_angstrom": [10.5, 10.5, 30.0], "elements": "O O Si O O Si O Si Si O O O Si O O O O O O O O O O Si O O O O O Si Si O Si Si O O O O Si O O O O Si Si O Si Si Si O O Si Si O Si O O O Si O O O Si O Si O O Si O O O Si O O Hf O O O Hf O Hf O O O O O O Hf O O Hf O O O O O Hf O Hf O Hf O Hf O Hf Hf O Hf Hf Hf O Hf O O Hf O O Hf O Hf O Hf O O O O O O O O Hf Hf O Hf O O O O Hf O Hf O O O O Lu Ac Lu O O O O O O O O O Ac Ac O Ac O Ac Ac", "tags": "10111001000001111011110001100110010111100010001010000010110100100001101012122121121112211211112112221122221222212121212211221221111211122221121211111111111111111111", "positions_angstrom": [[6.903, 6.976, 11.421], [4.267, 9.809, 8.999], [2.118, 1.029, 12.003], [1.963, 4.199, 14.033], [3.449, 1.219, 12.871], [1.011, 0.326, 6.951], [6.202, 9.382, 7.078], [6.953, -0.049, 12.115], [4.406, 6.244, 7.42], [1.91, 1.123, 5.85], [3.037, 5.492, 7.811], [6.726, 3.792, 5.39], [10.164, 8.204, 6.839], [1.172, 6.466, 10.087], [-0.517, 3.502, 14.058], [1.096, 2.26, 12.334], [8.503, 3.478, 11.639], [7.624, 4.59, 7.809], [2.456, 8.748, 10.378], [7.385, 0.377, 13.61], [1.11, 10.271, 12.401], [2.496, 0.906, 10.432], [8.337, 10.475, 8.069], [10.288, 6.881, 9.38], [7.386, 8.302, 9.117], [1.869, 4.004, 9.563], [8.07, 9.436, 11.41], [5.408, 3.419, 7.672], [9.9, 5.67, 8.374], [1.512, 9.001, 13.365], [9.914, 7.554, 14.732], [10.489, 1.35, 7.657], [3.357, 1.663, 6.377], [1.754, 5.11, 10.767], [8.288, 2.269, 6.737], [0.544, 4.74, 11.854], [3.171, 5.325, 11.503], [9.104, 8.824, 15.319], [7.836, 8.023, 10.653], [9.252, 4.658, 5.887], [2.946, 2.609, 7.658], [0.332, 9.541, 6.226], [0.275, 7.895, 13.363], [2.288, 4.052, 7.986], [7.985, 3.82, 6.418], [8.599, 2.178, 9.373], [7.655, 2.631, 10.614], [4.647, 9.438, 7.458], [2.711, 10.056, 9.549], [0.233, 6.815, 6.204], [1.908, 10.267, 8.176], [6.268, 4.406, 8.662], [8.918, 1.454, 7.975], [4.84, 5.424, 6.054], [2.526, 1.677, 16.414], [10.433, 8.205, 8.453], [2.11, 7.76, 20.311], [6.476, 3.701, 10.078], [7.622, 9.087, 7.732], [9.228, 7.113, 10.59], [4.16, 0.255, 6.604], [5.475, 5.844, 8.629], [0.761, 3.664, 13.084], [4.175, 7.852, 7.21], [10.364, 5.351, 6.842], [8.543, 8.26, 6.679], [1.026, 4.237, 6.985], [3.486, 8.399, 19.504], [5.054, 5.685, 18.472], [4.233, 2.712, 5.46], [6.884, 1.32, 11.193], [5.255, 3.833, 6.076], [7.173, 7.549, 19.74], [5.967, 0.811, 24.236], [6.254, 2.772, 20.236], [5.97, 4.311, 24.246], [0.716, 0.809, 24.237], [0.178, 9.691, 18.212], [2.011, 9.552, 23.868], [7.89, 10.042, 19.028], [5.974, 6.034, 20.172], [8.737, 2.559, 22.477], [5.69, 0.658, 16.941], [7.314, 4.558, 20.074], [5.316, 2.741, 18.444], [8.408, 7.811, 24.289], [6.015, 6.058, 22.285], [3.584, 4.205, 18.569], [2.865, 2.326, 17.938], [6.012, 9.561, 22.279], [4.553, 6.673, 16.666], [5.347, 0.846, 20.356], [2.194, 4.868, 19.705], [-0.429, 5.874, 18.439], [6.016, 2.567, 22.283], [-0.375, 0.597, 20.512], [9.024, 4.16, 18.941], [0.764, 6.055, 22.285], [2.014, 2.555, 23.87], [5.968, 7.812, 24.238], [6.421, 9.395, 20.123], [4.795, 4.217, 20.622], [7.263, 9.558, 23.863], [3.484, 9.554, 22.477], [9.85, 0.809, 22.763], [7.264, 2.557, 23.867], [3.162, 7.631, 18.102], [7.264, 6.058, 23.87], [2.012, 6.053, 23.872], [9.849, 7.808, 22.764], [3.157, 7.805, 24.295], [7.012, 5.165, 15.334], [3.162, 4.303, 24.297], [6.441, 3.136, 15.326], [4.598, 7.805, 22.767], [7.864, 2.252, 19.088], [3.486, 6.055, 22.484], [6.934, 2.259, 16.961], [0.715, 7.805, 24.24], [9.852, 4.308, 22.767], [2.81, 9.962, 19.586], [0.822, 9.452, 20.19], [8.408, 0.805, 24.288], [8.735, 9.559, 22.471], [-0.417, 7.877, 20.571], [3.156, 0.8, 24.29], [0.766, 2.565, 22.284], [-0.201, 2.791, 18.334], [8.052, 4.268, 17.058], [6.751, 4.968, 13.395], [0.746, 6.077, 20.175], [4.603, 4.307, 22.771], [4.654, 7.784, 20.615], [4.329, 0.723, 18.374], [8.939, 6.241, 14.461], [3.488, 2.558, 22.483], [0.762, 9.556, 22.281], [8.411, 4.306, 24.291], [4.597, 0.805, 22.765], [3.83, 8.223, 15.698], [9.484, 0.963, 18.579], [0.719, 4.308, 24.245], [4.98, 9.254, 18.75], [8.736, 6.058, 22.481], [3.003, 8.492, 13.125], [8.424, 5.437, 12.325], [4.347, 3.679, 13.599], [1.908, 8.72, 16.643], [3.676, 2.107, 15.389], [5.554, 9.639, 12.201], [2.962, 5.108, 16.951], [1.022, 1.931, 15.97], [4.983, 5.363, 15.249], [1.391, 9.717, 14.83], [0.442, 7.134, 15.962], [2.952, 0.134, 16.875], [-0.511, 4.534, 20.682], [8.63, 7.954, 17.673], [0.632, 4.497, 16.154], [6.634, 6.885, 16.517], [9.682, 0.788, 14.472], [8.597, 1.161, 16.68], [4.616, 10.24, 14.509], [4.284, 7.615, 11.286]]}, "run_times": ["melt and quench of 2 cells with the learned potential PET-MAD, 64 runs (164 atoms): 3,224 to 7,169 s each on 4 vCPUs (AMD EPYC, Intel Xeon).", "r²SCAN relaxation, 128 runs (164 atoms): 343 to 2,541 s each on 16 vCPUs (AMD EPYC, Intel Xeon).", "HSE06 single point, 4 runs (164 atoms): 760 to 2,092 s each on 16 vCPUs (AMD EPYC, Intel Xeon)."]}